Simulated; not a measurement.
{"subject": "GaSb with Ca on 3.12% of the Ga sites (5.5×10²⁰ cm⁻³)", "series": ["Dopants on 3.12% of the Ga sites of GaSb (5.5×10²⁰ cm⁻³)", "Ca on Ga in GaSb"], "host": {"name": "GaSb", "space_group": "F-43m", "conventional_vectors_ang": {"a": [0.0, 0.0, -6.105], "b": [0.0, 6.105, 0.0], "c": [6.105, 0.0, 0.0]}, "about": "Its lattice was relaxed beforehand in our DFT code, with r²SCAN+rVV10.", "conduction_edge_at": "Γ", "valence_edge_at": "Γ"}, "cell": {"about": "One neutral dopant in a periodic cell with the undoped lattice, so the dopants form an ordered array, all of them substitutional, with no pairs, clusters or compensating defects. It doesn't show whether so much can be dissolved, or how much of it would be active in a real sample. In particular, one neutral dopant can't form a negative DX centre by taking another's electron.", "formula": "Ga31Sb32Ca", "nearest_dopants_apart_ang": 12.2, "vectors_ang": [[12.209, 0.0, 0.0], [0.0, 12.209, 0.0], [0.0, 0.0, 12.209]]}, "structure": {"method": "r²SCAN in VASP 6.6.1 (our patched build), on a k-mesh of 3×3×3, through Γ, with our own optimiser. PBEsol first relaxed 6 starts with no symmetry in a cell of 64 atoms: the dopant on its site, with its neighbours moved out or in, with a bond broken in either of two ways, and shaken. r²SCAN then relaxed the lowest few there, each with the symmetry that it nearly had, and the best once more with no symmetry and a bond stretched. A form with less symmetry is taken only if it's lower by about 0.03 eV. In r²SCAN, a dopant whose valence differs from the replaced atom's began with a moment, and unless one is given lost it, or was lower without it. A hybrid's own relaxation, which wasn't run, might trap a carrier that this leaves free.", "site": "Ga site, beside 4 Sb", "point_group": "3m", "keeps_the_site's_symmetry": false, "dopant's_move_ang": 2.23, "bonds_ang": ["Sb 2.949", "Sb 2.949", "Sb 2.949", "Ga 2.978", "Ga 2.978", "Ga 2.978", "Sb 3.272", "Sb 3.272", "Sb 3.272", "Sb 4.439"], "the_replaced_atom's_bonds_ang": ["Sb 2.643", "Sb 2.643", "Sb 2.643", "Sb 2.643"], "atoms_near_the_dopant_ang": ["Ca 0.000 0.000 0.000", "Sb 0.192 -0.192 -2.937", "Sb 0.192 2.937 0.192", "Sb -2.937 -0.192 0.192", "Ga -1.507 -1.817 1.817", "Ga 1.817 1.507 1.817", "Ga 1.817 -1.817 -1.507", "Sb 0.212 -0.212 3.258", "Sb 0.212 -3.258 0.212", "Sb 3.258 -0.212 0.212"], "other_forms": [{"energy_over_it_eV": 0.24, "site": "Ga site, beside 4 Sb", "point_group": "-43m", "keeps_the_site's_symmetry": true, "dopant's_move_ang": 0.0, "bonds_ang": ["Sb 2.922", "Sb 2.922", "Sb 2.922", "Sb 2.922"]}, {"energy_over_it_eV": 0.24, "site": "Ga site, beside 4 Sb", "point_group": "3m", "keeps_the_site's_symmetry": false, "dopant's_move_ang": 0.74, "bonds_ang": ["Sb 2.968", "Sb 2.988", "Sb 2.988", "Sb 2.988"]}], "notes": ["Another site or form lies close, and the other methods might prefer it."]}, "lattice_strain": {"method": "r²SCAN in VASP 6.6.1 (our patched build): the doped cell's stress, less the undoped cell's and corrected for the plane waves' cutoff and the forces left on its atoms, over the host's stiffness. This is the strain that would free the cell, to first order, averaged over the dopant's orientations. It includes the free carriers' own effect. The bands below are at the undoped lattice, and the gap's further change is the undoped host's under this strain, in r²SCAN.", "known_error": "Against measured lattices, for 17 dopants in Si, Ge, diamond, GaAs, GaSb and two oxides, the median error in the strain over the dopants' density was 0.25 Å³, or 9%, with every sign right, which passed our check. In those oxides, Nb's in SrTiO₃ was 1% too large, and Sn's in In₂O₃ 37% too small. It has no layered host.", "mean_linear_strain_percent": 0.132, "linear_strain_over_the_dopants'_density_ang3": 2.4, "gap's_further_change_eV": -0.03}, "bands": {"method": "Each method is a self-consistent run in VASP 6.6.1 (our patched build) on the structure above, with a Gaussian smearing of 0.08 eV and no spin–orbit coupling. Our own script unfolds its orbitals by projecting them on the host's Bloch states. A doped cell's band edge is where most of the weight of the host's edge state has gone, so the dopant's own states may lie in the gap beyond it. Where the dopant splits degenerate states, an edge or valley is the mean of those that fold onto one k-point of the cell. Changes are from the same cell with no dopant, and an edge's own shift is against the mean potential at the cores of the host's atoms beyond the dopant's neighbours. A share on an atom is that of the weight within all the atoms' spheres. Carriers count as free where over half of their orbital (or 35%, if that gives a whole number of them) lies on the host's few states nearest the edge, or nearly all on its nearest dozen, and the edge itself holds some. Two filled orbitals that share one such state evenly count as one. The plane waves reach 430 eV, with the PAW files Ca_sv, Ga_d_GW and Sb_GW. The undoped host's Fermi surface for that many carriers comes from fine k-meshes of its primitive cell, in the same method, at 0 K, and gives the rigid bands' values. The unfolded band's shift and slope at 4 pairs of k-points then give the values with the dopant, and those with the same carriers in a uniform background in its place. Those points lie away from the array's Bragg planes, on HSE06's surface for the nearest of 0.5, 1, 2 or 3 carriers in the cell. An ordered array also slows an orbital just by mixing in the host's states that it folds nearby, as a random alloy wouldn't. So the slope is divided by that which the same mixture of up to 14 of the nearest would have in the rigid bands. The Fermi level and the edges keep the array's repulsion between those states, except among nearly level ones, whose mean is taken. The optical mass is ne²/ε₀ωp², with ωp unscreened, so a measured plasma edge lies lower by about √ε∞. It has no enhancement by phonons. None of these functionals has the carriers' dynamical screening, which narrows a real doped crystal's gap, and only the hybrid has part of their exchange. The absorption edge is the lowest vertical transition that the carriers don't block, whether or not it's allowed, with no excitons or band tails. The band that holds no carriers is taken to shift as its edge does. The array folds host states near the valence edge onto each other, and the dopant's self-consistent potential mixes them. The scattering potential is the root-mean-square matrix element between those that first become nearly level, about 0.30 eV from the edge and 0.52 Å⁻¹ apart, times the cell's volume. Where a second band is nearly level at the same wavevector, the mean includes the element with it too, which may be zero by symmetry. In the Born approximation the rate of scattering between them goes as its square. It isn't a mobility, and says nothing of scattering between other states. It's left out where the dopant mixes them strongly with further levels.", "known_error": "The masses missed our check against measured plasma energies: for 10 pairs of host and dopant, HSE06's median error was 32%, and the meta-GGAs' 19 to 34%. In HSE06, Mo in In₂O₃ got no mass, and counts as a miss. P in Ge was within 1%, Sn in In₂O₃ about 10% too light, C in GaAs 45% too heavy, and Nb in SrTiO₃ 65% too light. Two labs' masses for Al in ZnO themselves differ by a factor of 1.8. The rise of the absorption edge, or of the Fermi level over the valence edge, missed our check: for 10 donors in oxides and GaN, HSE06's was always above the measured one, by a median of 0.24 eV, or 82%, and the meta-GGAs' by 0.23 to 0.29 eV. It had the right order in 39 of the 41 pairs of one lab's samples that differ by over 0.05 eV. The gap's narrowing by carriers missed our check: for Si in β-Ga₂O₃ and Zn in GaAs, HSE06 gave only about 12% of that inferred from measurements, and the meta-GGAs about 5%. In our tests on F in ZnO and Al in Si, a cutoff of 620 eV with finer grids moved the meta-GGAs' change of gap, Fermi level and mass by at most 1%. For Al in 54 atoms of Si, a finer k-mesh moved HSE06's by 3%, 1% and under 1%. The array's shape matters. For 147 dopants in two shapes of cell, scaled to one concentration, r²SCAN's change of gap differed by a median of 0.012 eV (28% of it), and for one in ten by over 0.04 eV, or more than its own size. Between two shapes of cell, for 120 donors and acceptors in r²SCAN, the dopant's effect on the Fermi level differed by a median of 0.006 eV (2% of its depth), and for one in ten by over 0.04 eV (9%). Its effect on the mass differed by under 4% of the mass for nine in ten. ", "r²SCAN, a meta-GGA": {"k_mesh": "5×5×5, through Γ", "spin": "It was run without spin.", "outcome": "Each dopant gives 1 free hole to the host's valence band, or 5.5×10²⁰ cm⁻³.", "gap_change_eV": -0.015, "conduction_edge": {"shift_eV": 0.092, "weight_kept_percent": 88, "on_the_dopant_percent": 0.1}, "valence_edge": {"shift_eV": 0.107, "weight_kept_percent": 90, "on_the_dopant_percent": 0.6}, "next_valleys": [{"band": "conduction", "at": "L", "from_the_edge_when_undoped_eV": 0.194, "change_eV": -0.057}, {"band": "conduction", "at": "0.81 of the way from Γ to X", "from_the_edge_when_undoped_eV": 0.557, "change_eV": -0.129}], "free_holes": {"with_the_dopant": {"fermi_level_below_the_valence_edge_eV": 0.215, "fermi_level_below_the_conduction_edge_eV": 0.707, "optical_mass_in_electron_masses": 0.343, "unscreened_plasma_energy_eV": 1.49}, "undoped_in_a_uniform_background": {"gap_change_eV": 0.001, "fermi_level_below_the_valence_edge_eV": 0.253, "absorption_edge's_rise_eV": 0.461, "optical_mass_in_electron_masses": 0.314, "unscreened_plasma_energy_eV": 1.55}, "undoped_with_rigid_bands": {"fermi_level_below_the_valence_edge_eV": 0.254, "absorption_edge's_rise_eV": 0.461, "optical_mass_in_electron_masses": 0.313, "unscreened_plasma_energy_eV": 1.56, "states_at_the_fermi_level_per_eV_cm3": 3.4e+21}, "rigid_bands'_change_with_spin_orbit_coupling": {"fermi_level's_depth_eV": 0.173, "optical_mass_percent": 29}}, "band_at_the_fermi_surface": {"slope_over_the_undoped_band's": 0.91, "at_each_pair_of_k_points": [0.89, 0.97, 0.93, 0.87], "with_only_the_seven_nearest_put_down_to_the_array": 0.88, "with_the_array's_own_slowing": 0.82, "weight_kept_percent": 78, "on_the_dopant_percent": 1.0, "mostly_in_its_shell": "d", "on_the_replaced_atom_when_undoped_percent": 0.7}, "scattering_potential_for_holes_eV_ang3": 87.0}, "TASK, a meta-GGA made for band gaps": {"k_mesh": "5×5×5, through Γ", "spin": "It was run without spin.", "outcome": "Each dopant gives 1 free hole to the host's valence band, or 5.5×10²⁰ cm⁻³.", "gap_change_eV": -0.017, "conduction_edge": {"shift_eV": 0.103, "weight_kept_percent": 89, "on_the_dopant_percent": 0.1}, "valence_edge": {"shift_eV": 0.12, "weight_kept_percent": 90, "on_the_dopant_percent": 0.6}, "next_valleys": [{"band": "conduction", "at": "L", "from_the_edge_when_undoped_eV": 0.225, "change_eV": -0.065}, {"band": "conduction", "at": "0.81 of the way from Γ to X", "from_the_edge_when_undoped_eV": 0.684, "change_eV": -0.159}], "free_holes": {"with_the_dopant": {"fermi_level_below_the_valence_edge_eV": 0.23, "fermi_level_below_the_conduction_edge_eV": 1.105, "optical_mass_in_electron_masses": 0.334, "unscreened_plasma_energy_eV": 1.5}, "undoped_in_a_uniform_background": {"gap_change_eV": 0.001, "fermi_level_below_the_valence_edge_eV": 0.272, "absorption_edge's_rise_eV": 0.476, "optical_mass_in_electron_masses": 0.301, "unscreened_plasma_energy_eV": 1.59}, "undoped_with_rigid_bands": {"fermi_level_below_the_valence_edge_eV": 0.272, "absorption_edge's_rise_eV": 0.476, "optical_mass_in_electron_masses": 0.3, "unscreened_plasma_energy_eV": 1.59, "states_at_the_fermi_level_per_eV_cm3": 3.2e+21}}, "band_at_the_fermi_surface": {"slope_over_the_undoped_band's": 0.9, "at_each_pair_of_k_points": [0.88, 0.94, 0.92, 0.85], "with_only_the_seven_nearest_put_down_to_the_array": 0.86, "with_the_array's_own_slowing": 0.8, "weight_kept_percent": 77, "on_the_dopant_percent": 0.9, "mostly_in_its_shell": "d", "on_the_replaced_atom_when_undoped_percent": 0.7}, "scattering_potential_for_holes_eV_ang3": 95.0}, "LAK, a meta-GGA made for gaps and bonding": {"k_mesh": "5×5×5, through Γ", "spin": "It was run without spin.", "outcome": "Each dopant gives 1 free hole to the host's valence band, or 5.5×10²⁰ cm⁻³.", "gap_change_eV": -0.051, "conduction_edge": {"shift_eV": 0.074, "weight_kept_percent": 88, "on_the_dopant_percent": 0.1}, "valence_edge": {"shift_eV": 0.125, "weight_kept_percent": 89, "on_the_dopant_percent": 0.7, "split_between": [{"shift_eV": 0.11, "weight_percent": 61}, {"shift_eV": 0.157, "weight_percent": 28}]}, "next_valleys": [{"band": "conduction", "at": "L", "from_the_edge_when_undoped_eV": 0.126, "change_eV": -0.043}, {"band": "conduction", "at": "0.81 of the way from Γ to X", "from_the_edge_when_undoped_eV": 0.455, "change_eV": -0.11}], "free_holes": {"with_the_dopant": {"fermi_level_below_the_valence_edge_eV": 0.212, "fermi_level_below_the_conduction_edge_eV": 0.923, "optical_mass_in_electron_masses": 0.353, "unscreened_plasma_energy_eV": 1.47}, "undoped_in_a_uniform_background": {"gap_change_eV": -0.005, "fermi_level_below_the_valence_edge_eV": 0.254, "absorption_edge's_rise_eV": 0.447, "optical_mass_in_electron_masses": 0.319, "unscreened_plasma_energy_eV": 1.54}, "undoped_with_rigid_bands": {"fermi_level_below_the_valence_edge_eV": 0.255, "absorption_edge's_rise_eV": 0.453, "optical_mass_in_electron_masses": 0.318, "unscreened_plasma_energy_eV": 1.54, "states_at_the_fermi_level_per_eV_cm3": 3.4e+21}}, "band_at_the_fermi_surface": {"slope_over_the_undoped_band's": 0.9, "at_each_pair_of_k_points": [0.88, 0.96, 0.92, 0.85], "with_only_the_seven_nearest_put_down_to_the_array": 0.86, "with_the_array's_own_slowing": 0.79, "weight_kept_percent": 75, "on_the_dopant_percent": 1.1, "mostly_in_its_shell": "d", "on_the_replaced_atom_when_undoped_percent": 0.8}, "scattering_potential_for_holes_eV_ang3": 94.0}, "no_result": {"HSE06": "It wasn't run in this cell."}}, "run_times": ["PBEsol relaxation of a doped cell in VASP, 6 runs (64 atoms): 184 to 407 s each on 16 vCPUs (AMD EPYC).", "r²SCAN relaxation of a doped cell in VASP, 5 runs (64 atoms): 967 to 6,567 s each on 32 vCPUs (AMD EPYC, Intel Xeon).", "r²SCAN bands of the doped cell in VASP (64 atoms): 2,452 s on 32 vCPUs (AMD EPYC).", "r²SCAN stress of the doped cell in VASP (64 atoms): 2,843 s on 32 vCPUs (AMD EPYC).", "r²SCAN stress of the undoped cell in VASP (64 atoms): 1,330 s on 32 vCPUs (Intel Xeon).", "r²SCAN bands of the undoped cell in VASP (64 atoms): 1,388 s on 32 vCPUs (AMD EPYC).", "r²SCAN bands of the undoped cell with carriers in a uniform background in VASP (64 atoms): 1,284 s on 32 vCPUs (AMD EPYC).", "TASK bands of the doped cell in VASP (64 atoms): 2,252 s on 32 vCPUs (Intel Xeon).", "TASK bands of the undoped cell in VASP (64 atoms): 1,499 s on 32 vCPUs (AMD EPYC).", "TASK bands of the undoped cell with carriers in a uniform background in VASP (64 atoms): 1,447 s on 32 vCPUs (AMD EPYC).", "LAK bands of the doped cell in VASP (64 atoms): 2,038 s on 32 vCPUs (AMD EPYC).", "LAK bands of the undoped cell in VASP (64 atoms): 1,318 s on 32 vCPUs (Intel Xeon).", "LAK bands of the undoped cell with carriers in a uniform background in VASP (64 atoms): 1,091 s on 32 vCPUs (AMD EPYC)."]}